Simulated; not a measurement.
{"formula": "NpTe2", "space_group": "P4/nmm", "property": "Bader charges", "method": {"name": "r²SCAN+rVV10, with Bader's analysis of the density", "program": "our DFT code", "known_error": "In our tests on over 100 crystals, our DFT code's and VASP's mean charges of an element differed by 0.01 e in the median, and by about 0.3 e at most, in perchlorates, where our DFT code's match a calculation with all the electrons."}, "notes": ["Sites are numbered by element in the order of the structure's list, and are given only where an element's atoms differ by 0.05 e or more.", "A Bader charge is not an oxidation state: in a salt it's usually smaller, and in an alloy it also counts how the atoms share the space.", "Our own script averages the atoms' charges, and gives any maximum of the density on a bond between two like atoms of a non-metal or metalloid to those atoms.", "Electrons between the atoms, as in an electride, count as an atom's unless the density has a maximum there.", "The values leave out spin–orbit coupling.", "The remaining notes are on the crystal's structure and ground state.", "A partly filled 5f shell has several states in r²SCAN, and a calculation can end in one that is up to 0.1 eV per atom above the lowest, with another gap and another ranking of the magnetic orders. In our tests, r²SCAN's volumes for metals with moments on uranium, plutonium or americium ran from 6% too small to 15% too large.", "The ground state's moments on neptunium are the spins alone, without the orbital moments that spin–orbit coupling brings. The real moments on neptunium, and their order, may be quite different, and in many such metals they vanish.", "DFT can miss strong correlation in the 5f bands of neptunium, so the real states at the Fermi level may be quite different.", "r²SCAN+rVV10 can give a metal moments that are too large, or that the real one lacks, and can choose the wrong order."], "caution": "The crystal's structure or ground state is in some doubt; see the notes after the results.", "structure": {"origin_choice": 2, "cell": {"a": 4.472, "c": 8.99}, "sites": [["Np", "2c", 0.25, 0.25, 0.2716], ["Te", "2a", 0.75, 0.25, 0], ["Te", "2c", 0.25, 0.25, 0.6336]], "relaxed_in": "r²SCAN+rVV10", "starting_structure": "a calculated one from the Materials Project"}, "values": {"mean_charges_e": {"Np": 1.62, "Te": -0.81}, "charges_of_unlike_sites_e": {"Te1": -0.53, "Te2": -1.09}, "mean_basin_volumes_Å3": {"Np": 22.6, "Te": 33.6}}, "ground_state": {"method": "r²SCAN+rVV10", "program": "our DFT code", "energy_above_hull_meV_per_atom": 0, "magnetic_order": "ferromagnetic", "kind_of_order_is_decided_in_this_method": false}, "notes_on_the_results": {"notes": ["The remaining notes are on the crystal's structure and ground state.", "The magnetic order is undecided, since an order that lay near or below parallel spins in rougher runs has no final run on this structure.", "A distortion to a lower symmetry strains the crystal by up to 0.7%, which is averaged out in the structure that is given."]}, "run_times": {"this_property": ["Our DFT code, r²SCAN+rVV10 single point with Bader charges (12 atoms, 252 k-points, spin-polarised): 2.8 min on 16 vCPUs (AMD EPYC)."]}}